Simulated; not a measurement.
{"formula": "Sb", "space_group": "Cmce", "property": "Bader charges", "method": {"name": "r²SCAN+rVV10, with Bader's analysis of the density", "program": "our DFT code", "known_error": "In our tests on over 100 crystals, our DFT code's and VASP's mean charges of an element differed by 0.01 e in the median, and by about 0.3 e at most, in perchlorates, where our DFT code's match a calculation with all the electrons."}, "notes": ["A Bader charge is not an oxidation state: in a salt it's usually smaller, and in an alloy it also counts how the atoms share the space.", "Our own script averages the atoms' charges, and gives any maximum of the density on a bond between two like atoms of a non-metal or metalloid to those atoms.", "Electrons between the atoms, as in an electride, count as an atom's unless the density has a maximum there.", "The values leave out spin–orbit coupling."], "caution": "The crystal's structure or ground state is in some doubt; see the notes after the results.", "structure": {"cell": {"a": 4.29, "b": 12.311, "c": 4.835}, "sites": [["Sb", "8f", 0, 0.1145, 0.0498]], "relaxed_in": "r²SCAN+rVV10", "starting_structure": "a calculated one from the Alexandria database"}, "values": {"mean_charges_e": {"Sb": 0.0}, "mean_basin_volumes_Å3": {"Sb": 31.9}}, "ground_state": {"method": "r²SCAN+rVV10", "program": "our DFT code", "energy_above_hull_meV_per_atom": 39, "magnetic_order": "none"}, "notes_on_the_results": {"notes": ["The remaining notes are on the crystal's structure and ground state.", "Another structure of this formula, a measured one (COD 9009655) in space group R-3m, lies 38 meV per atom below the crystal."]}, "run_times": {"this_property": ["Our DFT code, r²SCAN+rVV10 single point with Bader charges (4 atoms, 1,728 k-points): 7 s on 16 vCPUs (AMD EPYC)."]}}